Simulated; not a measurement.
{"formula": "Ca3Pd2Ag4", "space_group": "C2/m", "property": "electric field gradients and quadrupole couplings", "method": {"name": "r²SCAN", "program": "our DFT code", "known_error": "In our tests on 74 crystals, 83 quadrupole couplings of various elements lay typically 10% from the measured ones, and within 25% four times in five, though small ones can be far off."}, "notes": ["The gradients are for atoms at rest. Vzz is the tensor's principal value of largest size. A coupling is the size of eQVzz/h, for the isotope's tabulated quadrupole moment Q (Stone, IAEA, INDC(NDS)-0833, 2021). A site's number counts its element's sites in the structure's order.", "The gradient at Pd is what is left of large parts that cancel. In our repeats of gradients over 0.3 × 10²¹ V/m² that passed our other checks, our DFT code's and VASP's sizes differed by over a quarter at 3 of 36 sites of Pd and 12 of 55 of Pt."], "caution": "Some of these results are doubtful; see the notes after them.", "values": {"sites": {"Ca1": {"Vzz_1e21_V_per_m2": -2.75, "asymmetry": 0.93, "Vzz_axis": "at 16° to its shortest bond (to Pd)", "isotope": "43Ca", "quadrupole_coupling_size_MHz": 2.71, "highest_NQR_line_MHz": 0.527}, "Ca2": {"Vzz_1e21_V_per_m2": 1.32, "asymmetry": 0.95, "Vzz_axis": "at 59° to its shortest bond (to Ag)", "isotope": "43Ca", "quadrupole_coupling_size_MHz": 1.3, "highest_NQR_line_MHz": 0.252}, "Pd": {"Vzz_1e21_V_per_m2": -6.69, "asymmetry": 0.9, "isotope": "105Pd", "quadrupole_coupling_size_MHz": 107, "highest_NQR_line_MHz": 28.7}, "Ag1": {"Vzz_1e21_V_per_m2": 11.5, "asymmetry": 0.34}, "Ag2": {"Vzz_1e21_V_per_m2": 7.49, "asymmetry": 0.24}}}, "structure": {"cell": {"a": 10.224, "b": 4.74, "c": 8.601, "beta": 107.35}, "sites": [["Ca", "2a", 0, 0, 0], ["Ca", "4i", 0.3922, 0, 0.6281], ["Pd", "4i", 0.2673, 0, 0.2522], ["Ag", "4i", 0.0993, 0, 0.6417], ["Ag", "4i", 0.2974, 0, 0.9423]], "relaxed_in": "r²SCAN", "starting_structure": "a calculated one from the Alexandria database"}, "ground_state": {"method": "r²SCAN", "program": "our DFT code", "energy_above_hull_meV_per_atom": 79, "magnetic_order": "none"}, "notes_on_the_results": {"notes": ["At Pd, Ag1 and Ag2, a coarser mesh of k-points may change the gradient by up to a quarter, or by 0.04 × 10²¹ V/m² where it is small.", "Where the asymmetry is near 1, Vzz's sign and axis say little."]}, "run_times": {"this_property": ["Our DFT code, r²SCAN single point with electric field gradients, 2 runs (9 atoms): 13 s (980 k-points) and 49 s (2,268 k-points) on 16 vCPUs."]}}